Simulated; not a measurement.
{"formula": "NpS2I2", "space_group": "C2/m", "property": "Mössbauer parameters", "of": {"nucleus": "237Np"}, "method": {"name": "r²SCAN+rVV10", "program": "dft", "known_error": "In our tests its isomer shifts missed 6 measured ones by 6 mm/s on average, of a range of 92."}, "notes": ["The parameters are for atoms at rest. They are calculated with harder PAW data than usual. Velocities are for the γ ray of 59.54 keV. The coupling is eQVzz, for the ground level's tabulated quadrupole moment Q of +3886 mb (Stone, IAEA, INDC(NDS)-0833, 2021).", "The isomer shift is against NpAl₂, from the density at the nucleus by a straight line that is fitted to the measured shifts of 6 sites. So few sites, of which only one is in a metal, make the known error itself unsure. The one of Np(VI) was missed by 16 mm/s when it was left out of the fit. We haven't compared this nucleus's calculated couplings with measured ones.", "Spin–orbit coupling is left out, which can move the gradients at and beside Np and I. In our tests it moved some heavy elements' by next to nothing, and Bi's in Bi₂Se₃ by over half.", "The gradients are those of the magnetic state, whose order, uneven filling of the orbitals or slight distortion can give a site a gradient or an asymmetry that the structure's symmetry forbids.", "The remaining notes are on the crystal's structure and ground state.", "A partly filled 5f shell has several states in r²SCAN, and a calculation can end in one that is up to 0.1 eV per atom above the lowest, with another gap and another ranking of the magnetic orders.", "The ground state's moments on neptunium are the spins alone, without the orbital moments that spin–orbit coupling brings. The real moments on neptunium, and their order, may be quite different, or they may vanish.", "r²SCAN puts the filled 5f levels of neptunium too high and the empty ones too low, so the real gap may be much wider than r²SCAN's, as it was by 1.5 to 2 eV in our tests of three dioxides.", "With spin–orbit coupling a gap in r²SCAN+rVV10 is usually too narrow, so it needn't be nearer the real one than the gap without.", "r²SCAN+rVV10 can choose the wrong magnetic order, or give one to a crystal that really has none."], "caution": "The crystal's structure or ground state is in some doubt; see the notes after the results.", "structure": {"cell": {"a": 7.586, "b": 12.998, "c": 7.496, "beta": 111.23}, "sites": [["Np", "4g", 0, 0.1422, 0], ["S", "4i", 0.1098, 0, 0.2914], ["S", "4i", 0.2853, 0, 0.1381], ["I", "8j", 0.2488, 0.1854, 0.7502]], "relaxed_in": "r²SCAN+rVV10", "starting_structure": "a calculated one from the Alexandria database"}, "values": {"sites": {"Np": {"isomer_shift_mm_per_s": 7, "quadrupole_coupling_mm_per_s": null}}}, "ground_state": {"method": "r²SCAN+rVV10", "program": "dft", "energy_above_hull_meV_per_atom": 11, "magnetic_order": "antiferromagnetic"}, "notes_on_the_results": {"notes": ["At Np the calculation gives a quadrupole coupling eQVzz of +12.64 mm/s, from Vzz = +6.46 at 35° to its shortest bond (to S) and η = 0.90, with Vzz in 10²¹ V/m².", "No quadrupole coupling is given as a value, since the f shell may be partly filled, and this calculation can't be relied on for which of its orbitals are filled.", "No hyperfine field is given, since at Np it usually comes mostly from the 5f electrons' orbital moment, which needs spin–orbit coupling.", "The remaining notes are on the crystal's structure and ground state.", "In its magnetic order, a distortion shifts atoms by up to 0.02 Å, which is averaged out in the structure that is given."]}, "run_times": {"this_property": ["r²SCAN+rVV10 single point with electric field gradients (20 atoms, 72 k-points, spin-polarised, 800 eV cutoff): 46 min on 16 vCPUs (Intel Xeon)."]}}